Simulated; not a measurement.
{"formula": "NaMn2CrF8", "space_group": "Cmmm", "property": "band gap", "method": {"name": "HSE06, without phonons or spin–orbit coupling", "program": "dft", "known_error": "In our tests on 44 magnetic insulators of 3d metals, HSE06 missed the measured gap, mostly an edge of absorption, by 0.7 eV on average, and was usually too wide."}, "notes": ["Excitations within a partly filled d shell can absorb light far below this gap.", "Coordinates of k are in the reciprocal axes of the conventional cell.", "The remaining notes are on the crystal's structure and ground state.", "r²SCAN+U can choose the wrong magnetic order, or give one to a crystal that really has none."], "structure": {"cell": {"a": 6.802, "b": 6.833, "c": 6.585}, "sites": [["Na", "2a", 0, 0, 0], ["Mn", "4l", 0, 0.5, 0.2478], ["Cr", "2d", 0, 0, 0.5], ["F", "4i", 0, 0.3133, 0], ["F", "4j", 0, 0.2859, 0.5], ["F", "8o", 0.1935, 0, 0.2892]], "relaxed_in": "r²SCAN+U (U = 1.7 eV on Mn and 1 eV on Cr)", "starting_structure": "a calculated one from the Alexandria database"}, "values": {"band_gap_eV": 3.94, "gap_type": "direct", "valence_top_at": "zone-boundary point k = (0, 1, 0)", "conduction_bottom_at": "zone-boundary point k = (0, 1, 0)", "least_direct_gap_eV": 3.94, "sizes_of_the_largest_moments_within_atomic_spheres_μB": {"Mn": 4.23, "Cr": 2.47}}, "ground_state": {"method": "r²SCAN+U", "program": "dft", "energy_above_hull_meV_per_atom": 15, "band_gap_eV": 2.59, "magnetic_order": "ferromagnetic"}, "notes_on_the_results": {"notes": ["Both edges belong to the majority spin."]}, "run_times": {"this_property": ["HSE06 single point with band energies (12 atoms, 54 k-points, bands at 6 k-points, spin-polarised): 27 s on 16 vCPUs (Intel Xeon)."]}}